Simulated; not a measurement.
{"formula": "BaTi4O6", "space_group": "Pmm2", "property": "magnetic ground state among collinear orders", "method": {"name": "r²SCAN+U (U = 1.4 eV on Ti)", "program": "dft", "known_error": "On oxides and halides with a U in our tests, it told rightly whether a magnet has a net moment or is an antiferromagnet in 158 of 184, missed measured ordered moments by 0.3 μB on average, and gave an order to 10 of 11 that really have none. Its competing phases and elements may have used one too. Put on one zero, their energies agreed within 0.13 meV per atom in nine of ten, but about one magnetic run in fifty ended in another state."}, "notes": ["The moments are spins alone, and a site's is that within a sphere whose radius is about 0.4 of its atom's shortest bond.", "A label such as Ti1 counts that element's sites, in the structure's order.", "A U can give moments to a compound with one d electron that really has none, as it does the metal SrVO₃, and VO₂, whose ions really pair.", "With a U, an order of the d orbitals can distort a crystal far more than it really does."], "caution": "Some of these results are doubtful; see the notes after them.", "structure": {"cell": {"a": 4.059, "b": 8.228, "c": 4.019}, "sites": [["Ba", "1a", 0, 0, 0], ["Ti", "1b", 0, 0.5, 0.4968], ["Ti", "1d", 0.5, 0.5, 0.9975], ["Ti", "2h", 0.5, 0.2378, 0.498], ["O", "1b", 0, 0.5, 0.9982], ["O", "1c", 0.5, 0, 0.5068], ["O", "2g", 0, 0.2497, 0.5025], ["O", "2h", 0.5, 0.2496, 0.0051]], "relaxed_in": "r²SCAN+U (U = 1.4 eV on Ti)", "starting_structure": "a calculated one from the Alexandria database"}, "values": {"magnetic_order": "antiferromagnetic", "kind_of_order_is_decided_in_this_method": true, "net_moment_μB_per_formula_unit": 0.0, "site_moments_μB": {"Ti1": [0.67, -0.67], "Ti2": [0.5, -0.5], "Ti3": [0.27, -0.27]}, "list_of_orders": [{"order": "the ground state's order (spins opposed in half of the Ti–Ti pairs at 2.88 Å, 1/4 at 2.94 Å, all at 3.90 Å and half of the bridged Ti–Ti pairs at 4.07 Å)", "energy_meV_per_magnetic_atom": -14.4}, {"order": "spins opposed in half of the Ti–Ti pairs at 2.88 Å, 1/4 at 2.94 Å, none at 3.90 Å and half of the bridged Ti–Ti pairs at 4.07 Å", "energy_meV_per_magnetic_atom": -6.8}, {"order": "parallel spins (0.6 μB on Ti)", "energy_meV_per_magnetic_atom": 0}, {"order": "spins opposed in half of the Ti–Ti pairs at 2.88 Å, half at 2.94 Å, all at 3.90 Å and all of the bridged Ti–Ti pairs at 4.07 Å", "energy_meV_per_magnetic_atom": 67}]}, "ground_state": {"method": "r²SCAN+U", "program": "dft", "energy_above_hull_meV_per_atom": 62}, "notes_on_the_results": {"notes": ["By their coarse meshes of k-points, the list's energies can be several meV off.", "The crystal's structure is within 0.1 Å of space group P4/mmm.", "The crystal's relaxation began in space group P4/mmm with 11 atoms in the primitive cell, and didn't keep that symmetry.", "The lowest calculated mixture of competing phases rests on the fitted energy of Ti, with which that metal's compounds are usually off by 0.1 eV for each of its atoms, and seldom by over 0.3. Alloys and other metal-rich compounds of Ti are left out in r²SCAN+U, and one of them might lower the mixture.", "Spins are opposed in half of the Ti1–Ti2 pairs at 2.86 Å and in all of the Ti1–Ti1 pairs at 4.02 Å. The spins form (011) layers 1.8 Å apart, two up and two down. In the usual tetragonal axes of the undistorted crystal, they are (101) layers. The pairs that O bridges at over 140° are Ti–O–Ti at 3.91 Å (178°) and 4.02 Å (174 to 180°), all opposed; and Ti–O–Ti at 4.06 Å (174 to 180°), all parallel.", "This is the lowest state found from 16 collinear starts. The list's distances and energies, per magnetic atom, are from rougher runs with fewer k-points, on the structure relaxed from parallel spins. With the two compared states relaxed and with the full k-points, this state lies 35 meV per magnetic atom below parallel spins. The list leaves out further states, from +1.1 up. The atoms that count as magnetic here are half of the Ti.", "This order ends lower than in the list, after a relaxation that strains the crystal by up to 1.2%.", "The electrons with a U may settle in several states, and this is the lowest that a search found in this cell. The orbitals with a U have less symmetry than the starting structure, and the atoms were free to follow."]}}